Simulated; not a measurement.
{"formula": "CuPt2F12", "space_group": "P-1", "property": "magnetic moments under pressure", "method": {"name": "r²SCAN+rVV10, from cells of slightly less and more volume with the shape and atoms relaxed, at 0 K", "program": "dft", "known_error": "In our tests of r²SCAN on three strongly magnetic metals, the net moment's fall with pressure was within 12% of the measured one in two of them, but three times too small in YFe₂, and in 29 crystals whose d ln m/d ln V was 1 or more, another meta-GGA found no magnetic order in half, and typically differed by a factor of two in the rest."}, "notes": ["Its molecules, chains or layers are only weakly bound to one another, so the modulus, and any slope per GPa, is rough.", "The values leave out spin–orbit coupling.", "The remaining notes are on the crystal's structure and ground state.", "Without a U, r²SCAN+rVV10 can turn an insulating oxide or halide with moments into a metal.", "r²SCAN+rVV10 can give a metal moments that are too large, or that the real one lacks, and can choose the wrong order."], "values": {"log_moment_slope_with_log_volume": -0.01, "hydrostatic_bulk_modulus_GPa": 36.8}, "structure": {"cell": {"a": 4.842, "b": 5.283, "c": 8.258, "alpha": 73.67, "beta": 89.55, "gamma": 63.22}, "sites": [["Cu", "1a", 0, 0, 0], ["Pt", "2i", 0.2518, 0.5052, 0.7479], ["F", "2i", 0.0394, 0.2511, 0.4465], ["F", "2i", 0.0355, 0.2492, 0.1231], ["F", "2i", 0.0439, 0.2502, 0.794], ["F", "2i", 0.4468, 0.7469, 0.7033], ["F", "2i", 0.4561, 0.7505, 0.0418], ["F", "2i", 0.4812, 0.7404, 0.3693]], "relaxed_in": "r²SCAN+rVV10", "starting_structure": "a guess, made by putting other elements into another crystal's structure, and relaxing or resizing it with learned potentials"}, "ground_state": {"method": "r²SCAN+rVV10", "program": "dft", "energy_above_hull_meV_per_atom": 0, "magnetic_order": "ferromagnetic"}, "notes_on_the_results": {"notes": ["With 2% less and more volume (steps of 0.02 in ln V), and the shape and atoms relaxed, in the same magnetic order, the pressure changes by +0.81 and −0.67 GPa, which is a bulk modulus of 36.8 GPa. Each 1% of volume changes a by 0.38%, b by 0.24% and c by 0.41%, and the angles too.", "The integral of the spin density's size, which is 0.21 μB per atom, changes by +0.02% when squeezed and by −0.03% when stretched, so d ln m/d ln V is −0.01. The net moment doesn't change."]}, "run_times": {"this_property": ["r²SCAN+rVV10 relaxation in a fixed cell, 11 runs (15 atoms, 540 k-points, spin-polarised): from 50 s (1 step) to 4.4 min (5 steps) on 16 vCPUs (AMD EPYC), summing to 22 min."]}}